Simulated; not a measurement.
{"formula": "HfZrO4", "space_group": "P2_1", "property": "point defect", "of": {"defect": "F on O's site", "site": ["O", "2a", 0.428, 0.1387, 0.3662]}, "method": {"name": "r²SCAN supercell at one k-point, searched from several starting structures in PBEsol, corrected for its size, and set against HSE06's band edges, with the energies of the states that are stable or nearly so from a larger supercell of 192 atoms", "program": "VASP 6.6.1, with our DFT code for the band edges and the permittivity, and pydefect 0.10.1 for the correction", "known_error": "Twenty donors' levels were 0.15 eV from measured ones on average, but the seven deeper than 0.1 eV were 0.4 off and the worst 1.4; formation energies were 0.5 eV off for Schottky and Frenkel pairs, nearly all in halides, and a like calculation of neutral oxygen vacancies was 0.8 eV off; those tests had no larger supercell."}, "notes": ["The remaining notes are on the crystal's structure and ground state.", "The gap in r²SCAN is typically 20 to 30% too narrow, by our tests."], "caution": "Some of these results are doubtful; see the notes after them.", "structure": {"cell": {"a": 5.051, "b": 5.078, "c": 5.267, "beta": 90.03}, "sites": [["Hf", "2a", 0.2324, 0, 0.032], ["Zr", "2a", 0.2341, 0.5011, 0.4687], ["O", "2a", 0.0367, 0.2498, 0.7327], ["O", "2a", 0.0386, 0.7501, 0.7709], ["O", "2a", 0.428, 0.1387, 0.3662], ["O", "2a", 0.4338, 0.6433, 0.133]], "relaxed_in": "r²SCAN", "starting_structure": "an ordered model of a disordered alloy, made by putting other elements into a structure from the Materials Project or the Crystallography Open Database and relaxing it with the learned potential PET-OMat"}, "values": {"host_band_gap_eV": 5.71, "stable_charges": [1, 0, -1], "transition_levels": [{"charges": "+1/0", "above_valence_band_eV": 4.94, "below_conduction_band_eV": 0.77, "kind": "electron localised at the defect"}, {"charges": "0/-1", "above_valence_band_eV": null, "below_conduction_band_eV": null}], "formation_energy_with_fermi_level_at_valence_band_top_eV": {"+1": -4.28, "0": 0.66, "-1": 6.08}, "formation_energy_with_fermi_level_in_mid_gap_eV": -1.42, "growth_for_these_energies": {"favours_the_defect": "most", "chemical_potentials_from_elements_at_0_K_eV": {"F": -4.96, "O": -5.42}, "in_equilibrium_with": ["the phases into which the crystal would decompose, in its place", "solid HfO₂ from the Materials Project", "solid ZrF₄ from the Materials Project", "solid ZrO (structure by analogy)"]}, "unpaired_electrons": {"+1": 0, "0": 1, "-1": 0}, "capture_of_a_carrier": {"charge_before": 0, "captures": "hole", "zero_phonon_line_eV": 4.94, "relaxation_energy_eV": 0.79, "mean_phonon_energy_meV": 70, "huang_rhys_factor": 11.4, "classical_barrier_to_nonradiative_capture_eV": 5.42, "emission_peak_if_radiative_eV": 4.15, "emission_width_at_300_K_eV": 0.59}}, "ground_state": {"method": "r²SCAN", "program": "our DFT code", "energy_above_hull_meV_per_atom": 19, "magnetic_order": "none"}, "notes_on_the_results": {"notes": ["Charges from +1 to −1 were calculated, in a supercell of 96 atoms whose images lie 10.5 Å apart. There, at one mean-value k-point, away from Γ, VASP relaxed 44 defect structures with PBEsol, and then, with r²SCAN, the best at each charge that the defect held. A relaxation stops, often at its first step in the second functional, once it is predicted to gain under 4 meV more in the first or 8 meV in the second, and that gain is counted. One that runs out of steps may have up to 50 meV left. The size correction (after Kumagai and Oba) uses a static permittivity of 20 to 26 by axis. Each of three sites of O had its own search through the charges. The numbers here are for the site O3, on which the defect costs least in r²SCAN, to within 0.05 eV, at a charge of 0. Of the four sites that O has, only three were calculated.", "Aligned by the mean electrostatic potential, HSE06's valence-band top lies 0.72 eV below r²SCAN's, and its conduction-band bottom 0.42 eV above r²SCAN's, whose gap is 4.57 eV with the supercell's settings. These values leave out spin–orbit coupling, which narrows the ground state's gap by 0.03 eV. Unless it is said below, a deep level stays put while those edges move, so its depth changes by that edge's shift.", "With r²SCAN, VASP also relaxed the states that are stable or nearly so in a larger supercell, of 192 atoms whose images lie 14.3 Å apart, and corrected them likewise. That changed their energies by +0.01 eV at +1, −0.01 eV at 0 with the electron trapped and +0.01 eV at −1. The results include those changes, while the structures, the relaxation that follows a capture and any other state's energy are the first cell's. Counting from the valence-band top, the first cell alone gave (+1/0) at 4.95 eV; (0/−1) unsettled at 5.40 eV.", "At the level (+1/0) the electron is localised on a single Zr (one with 1 F and 6 O neighbours). Its energy is taken from the orbital that it fills, in the distorted cell with that orbital empty, since r²SCAN would spread it out, and moves with the conduction-band bottom from r²SCAN to HSE06. The level (0/−1) isn't settled, since if the localised electron comes out too deep, it comes out too near the conduction band. The crossing (+1/−1) doesn't depend on that, and lies 5.18 eV above the valence-band top.", "At a charge of +1, it has 2 Zr at 2.17 to 2.31 Å, 1 Hf at 2.26 Å and 1 O at 2.48 Å, where O had 2 Zr at 2.04 to 2.15 Å, 1 Hf at 2.14 Å and 1 O at 2.53 Å. At a charge of −1, it has 2 Zr at 2.16 Å, 1 Hf at 2.36 Å and 4 O at 2.48 to 2.58 Å, where O had 2 Zr at 2.04 to 2.15 Å, 1 Hf at 2.14 Å and 2 O at 2.53 to 2.72 Å, and lies 0.5 Å off the site. At a charge of 0 the defect has the localised electron. 68% of its orbital is on one Zr. The Zr's 6 bonds to O, of 2.10 to 2.24 Å, change by between −0.01 and +0.11 Å, and its bond to F, of 2.17 Å, lengthens by 0.03 Å.", "These energies put the crystal 19 meV per atom above its competing phases of other formulas, which is within the functional's error, so it is taken as level with them, which narrows the chemical potentials' range or fixes them.", "At a charge of 0 the defect can capture a hole from the valence-band top, which frees 4.94 eV. The atoms then move, by 1.5 amu^½ Å in mass-weighted distance, and give 0.79 eV to phonons, so the emission peaks at 4.15 eV. Of that relaxation, 0.28 eV is the correction for the cell's size, mostly for the ions' polarisation beyond it. The motion and its forces are only those within the cell. By the forces that set off that motion, the phonons' mean energy is 70 meV, and so the Huang–Rhys factor is 11. That makes the band 0.55 eV wide at half its height in the cold, and 0.59 eV at 300 K. The two states' parabolas cross 5.4 eV up, which is the classical barrier to capture without light. Any error in HSE06's gap passes into these energies. Stiff modes rule the phonons' mean energy, so the Huang–Rhys factor is a lower bound. The hole is taken from its band's edge, though by this method it first traps itself in this crystal, by 0.58 eV, which would lower the zero-phonon line by as much. In our tests in GaN, this method's emission peaks were 0.15 to 0.9 eV too low.", "The levels on the other sites are only for information, and are from r²SCAN's energies in the first supercell, counted from HSE06's valence-band top. On O1 it costs 0.37 eV more in mid-gap, and has (+1/0) at 4.95 eV; (0/−1) unsettled at 5.03 eV. On O2 it costs 0.39 eV more in mid-gap, and has (+1/0) at 5.06 eV; (0/−1) unsettled at 5.27 eV.", "By this method an electron also traps itself in the perfect crystal, by 0.38 eV, so no more than the rest of its depth binds it to the defect.", "These numbers aren't settled, and are only for information. Counted from the valence-band top, the runs put the level (0/−1) at 5.41 eV.", "F₂ and O₂ are taken as no richer than at 1000 K and 1 bar, and all else is at 0 K. With the Fermi level less than 4.28 eV above the valence-band top its energy is below zero, so it would form until it had pushed the Fermi level back.", "The charge 0 is stable by only 0.24 eV, which is within this method's error, so it may not be stable at all. Only the nearest neighbours are listed, so longer bonds may be left out. An element's sites are numbered in the order in which the structure lists them. HSE06 often makes so wide a gap too narrow, by a few tenths of an eV or, in the widest, by over 2 eV, so levels may lie further from one edge or both than is given, and one just inside the true gap may be missed. The edges' error also passes into the formation energies of charged states, and of those with a shallow or localised carrier."]}, "run_times": {"this_property": ["Our DFT code, r²SCAN single point (12 atoms, 90 k-points): 17 s on 4 vCPUs (Intel Xeon Platinum 8488C).", "Our DFT code, HSE06 single point with band energies (12 atoms, 36 k-points, bands at 9 k-points): 2.0 min on 16 vCPUs (AMD EPYC).", "Our DFT code, r²SCAN single point with band energies (12 atoms, 128 k-points, bands at 4 k-points): 21 s on 4 vCPUs (Intel Xeon).", "Our DFT code, r²SCAN DFPT Γ-point phonons, permittivity and Born charges with their ground state (12 atoms, 90 k-points, 90-point k-mesh for the density and further k-points of its own for the field's response): 1.8 min on 4 vCPUs (Intel Xeon 6975P-C).", "pydefect, finite-size charge corrections, 64 runs: 2 to 5 s each on 4 vCPUs, summing to 3.0 min.", "Its runs, timed or not, include those on the perfect crystal, and any on an element, but not those behind its hull of competing phases."]}}